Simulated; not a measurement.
{"fragment": "W", "formula": "W", "covered_by": "O*, 18 in the cell, or 14.5 a nm²", "face": "tetragonal WSi₂(112)", "about": "Part of a network of reactions for the thermal atomic layer deposition of WSi2 on itself. The slab was cut from the crystal at rev-vdW-DF2's lattice (a = 3.226, c = 7.858 Å), and is 8.4 Å thick, with its lowest 57% of atoms held and Si outermost. In rev-vdW-DF2 it had the lowest surface energy of 19 endings of 9 low-index faces that aren't polar, each in its smallest cell, at chemical potentials midway between those of the film's equilibria with its two neighbouring solids. In rev-vdW-DF2's tests of this slab with Cl, CO and an adatom, a finer k-mesh than the energies' moved an energy of adsorption by up to 0.005 eV (0.3%), a wider cell (where the site was the same) by 0.04 eV (2.4%), and more held layers by 0.09 eV (5.5%), where the percentages are of those energies' mean size. Its outer atoms shift off their symmetric places, in patterns that lie within 0.02 eV a cell of one another. The film is taken to be this form of the crystal, though it may grow in another, or be amorphous.", "method": "Plane-wave PAW DFT in our DFT code. rev-vdW-DF2 made the structures and vibrations, from starts that learned potentials proposed, and r²SCAN+rVV10, optB88-vdW and RPBE are single points on those structures. optB88-vdW is close kin to rev-vdW-DF2, so their agreement shows little. RPBE has no dispersion, so it binds large fragments too weakly, to the slab and to each other. A star marks what is adsorbed. Energies are electronic, with no zero-point energy unless they say so. PET-MAD ran with D3 dispersion. The slab is W24Si60, with its lowest 48 atoms held, in a cell of 1.24 nm² by 22.5 Å, with a dipole correction. Its k-mesh is 2×2 shifted for structures and 3×3 for energies, which are extrapolated from a Gaussian smearing of 0.2 eV. Each energy had a search for lower electronic states. rev-vdW-DF2's also tested for a magnet, and the other methods have spin only where it found one. In a bond or a structure the slab's atoms are marked (s) and the layer's (l), and z is from the slab's highest atom under the layer alone. Atoms count as bonded within 1.22 times the sum of their covalent radii plus 0.1 Å, and hollows of different stacking aren't told apart. Wavenumbers are with the slab held still, so by the reduced mass the stretch of a bond to one of its atoms is too low, by up to about half where that atom is much the lighter. The layer is held still too, so the stretch of a heavy atom's bond to one of its light atoms can be several times too low. The layer's copies are spectators, and whatever the equation names is added to them. Every structure has that same count, which stay whole on the slab but are arranged anew, and its energy is taken against the layer alone, as its own search arranged it, which needn't be the lowest way. What is added can squeeze the spectators into the rest of a small cell, which can cost more than on a wide face at this coverage. Only a metal atom that is added, bare or in a complex, may bond to spectators, and not if one of its ligands is their like. Any other bond to one counts as another species, and so as another step. Whether such a layer would form, or last at a process's temperature, isn't tested here.", "the_layer_alone_in_rev-vdW-DF2": {"copies_by_their_bonds": {"O to 2 Si": 12, "O to 1 Si and 1 W": 3, "O to 2 Si and 1 W": 3}, "copies_under_a_slab_atom": 3, "it_rebuilds_the_face": "It moves atoms of the slab by up to about 1.5 Å."}, "known_errors": ["Against 9 binding energies of H, O and small molecules on Ru, Rh and Ir, derived from measurements, the mean absolute error was 0.33 eV (29% of the mean size) in rev-vdW-DF2, 0.49 (43%) in r²SCAN+rVV10, 0.33 (29%) in optB88-vdW and 0.29 (25%) in RPBE. In rev-vdW-DF2, all of them were too strong. RPBE's error is mostly that of NH₃ and two alkanes, which it binds too weakly or not at all. In rev-vdW-DF2, 7 differences between them of over 0.2 eV (0.61 on average) were 25% off, and 100% had the right sign. So rev-vdW-DF2 missed our pass mark (0.2 eV and 25%, with differences under 50% off and 85% right in sign). Trends between faces are barely tested. No measured case had a halogen, a precursor or a large ligand, or was on Mo or a compound.", "That check is of clean faces. Among spectators only two values were checked, water's binding among O on Ru and CO's barrier to burning among O on Rh (with 0.44 of a layer, against the measured 0.5), and the mean absolute error was 0.18 eV (20% of the mean size) in rev-vdW-DF2, 0.33 (37%) in r²SCAN+rVV10, 0.18 (21%) in optB88-vdW and 0.27 (30%) in RPBE. These are too few for a pass.", "A lower arrangement may exist. A fragment that is no step's reactant has seldom had such a start.", "Of 161 random states and tops on covered faces, a search twice as long from another seed found one lower by over 0.1 eV for 29 (18%), by 1.12 eV at most, and only a higher one for 25. It found one for 1 of the 2 that had none.", "In 14 random cases with no spin in the narrower cells, VASP's r²SCAN+rVV10 gave the saddles' heights over their two ends within 0.008 eV of this program's on average (1.0% of their mean size), and 0.04 eV at worst."], "search": "The learned potential PET-MAD relaxed 118 starts, and then 128 changes to the lowest. Some were set aside, as one of the slab's atoms left its site (33 starts); a spectator rose out of contact with the slab (6 starts); two spectators came within bonding distance (3 starts). Another learned potential relaxed the lowest again. DFT relaxed 5 of the proposed structures.", "reaction": "W(solid) → W*", "its_energy_eV": {"covered": {"rev-vdW-DF2": 1.05, "r²SCAN+rVV10": 1.06, "optB88-vdW": 1.17, "RPBE": 0.96, "range": "0.21 eV, 20% of their mean size (0.12 eV without RPBE)", "signs": "agree"}, "clean": {"rev-vdW-DF2": 1.45, "r²SCAN+rVV10": 1.53, "optB88-vdW": 1.44, "RPBE": 1.31}}, "rise_from_the_clean_face_eV": {"rev-vdW-DF2": -0.41, "r²SCAN+rVV10": -0.46, "optB88-vdW": -0.27, "RPBE": -0.34, "range": "0.19 eV, 51% of their mean size (0.19 eV without RPBE)", "signs": "agree"}, "in_rev-vdW-DF2": {"bonded": "W to 5 Si and 1 W; W to a spectator's O", "bonded_on_the_clean_face": "W to 5 Si and 2 W", "bonds_to_the_slab_Å": {"W1–Si(s)": [2.48, 2.53, 2.6, 2.6, 3.04], "W1–W(s)": [2.56]}, "bader_charge_e": 0.69, "work_function_eV": {"the_layer_alone": 6.02, "with_it": 5.84}, "wavenumbers_cm-1": "149 166 210", "to_the_nearest_spectators_Å": ["W1–O(l) 1.88", "W1–O(l) 3.71", "W1–O(l) 3.72"], "structure_Å": "W1 0.00 0.00 -0.17; Si(s) -0.57 0.38 -2.61; W(s) 1.90 -0.51 -1.82; Si(s) 1.73 1.71 0.30; Si(s) -2.02 -1.21 -1.29; Si(s) -2.83 1.07 -0.45; Si(s) 1.32 -2.23 0.05; O(l) 0.25 -1.38 1.08; O(l) 3.25 1.46 0.88; O(l) 0.55 -3.68 -0.37"}, "notes_on_the_results": {"doubts": ["W*, with the layer, moves an atom of the slab by about 2.1 Å, so it doesn't simply lie on the face as that was cut.", "In rev-vdW-DF2 1 of 5 starts of W* didn't stay as they were. The lowest of those moved an atom of the surface by 2.1 Å, 0.40 eV above the given state."]}, "run_times": ["a search for a fragment's layers with the learned potential PET-MAD (113 atoms): 4,256 s on 16 vCPUs (AMD EPYC).", "anneals by molecular dynamics, and relaxations with a learned potential, and not DFT (102 atoms): 132 s on one shared H100.", "relaxations with a learned potential, and not DFT, 2 runs (102 to 103 atoms): 1 to 3 s each on one shared H100.", "rev-vdW-DF2 relaxation of a slab in our DFT code, 9 runs (102 to 103 atoms): 80 to 535 s each on 16 vCPUs (AMD EPYC, Intel Xeon).", "rev-vdW-DF2 single point on a slab in our DFT code, with a search for lower electronic states, 4 runs (102 to 103 atoms): 21 to 462 s each on 16 vCPUs (AMD EPYC, Intel Xeon).", "a search for a fragment's poses with the learned potential PET-MAD (85 atoms): 84 s on 16 vCPUs (AMD EPYC).", "a search for a fragment's poses among spectators with the learned potential PET-MAD (103 atoms): 1,186 s on 16 vCPUs (AMD EPYC).", "r²SCAN+rVV10 single point on a slab in our DFT code, with a search for lower electronic states, 2 runs (102 to 103 atoms): 113 to 234 s each on 16 vCPUs (AMD EPYC, Intel Xeon).", "optB88-vdW single point on a slab in our DFT code, with a search for lower electronic states, 2 runs (102 to 103 atoms): 50 to 84 s each on 16 vCPUs (AMD EPYC, Intel Xeon).", "RPBE single point on a slab in our DFT code, with a search for lower electronic states, 2 runs (102 to 103 atoms): 83 to 95 s each on 16 vCPUs (Intel Xeon).", "rev-vdW-DF2 force constants of an adsorbate by finite differences in our DFT code (103 atoms): 68 s on 16 vCPUs (AMD EPYC)."]}